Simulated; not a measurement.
{"formula": "Sc2W3O12", "space_group": "Pbcn", "property": "point defect", "of": {"defect": "F on O's site", "site": ["O", "8d", 0.1692, 0.3634, 0.2044]}, "method": {"name": "r²SCAN supercell at one k-point, searched from several starting structures in PBEsol, relaxed in VASP, given its energies by single points in our DFT code, corrected for its size, and set against HSE06's band edges", "program": "VASP 6.6.1 for the supercells' structures, with our DFT code for their energies, our DFT code for the band edges and the permittivity, and pydefect 0.10.1 for the correction", "known_error": "Twenty donors' levels were 0.15 eV from measured ones on average, but the seven deeper than 0.1 eV were 0.4 off and the worst 1.4; formation energies were 0.5 eV off for Schottky and Frenkel pairs, nearly all in halides, and a like calculation of neutral oxygen vacancies was 0.8 eV off. All those tests but the oxygen vacancies' had VASP's energies for the supercells, and not our DFT code's. The cells weren't relaxed again in our DFT code, which would usually change the energies only slightly. A capture's relaxation and emission peak are more sensitive to that."}, "notes": ["The remaining notes are on the crystal's structure and ground state.", "In a wide-gap oxide of Ti, V, Nb, Ta, Mo or W, the gap in r²SCAN is typically 0 to 15% below the measured edge of absorption, by our tests."], "caution": "Some of these results are doubtful; see the notes after them.", "values": {"host_band_gap_eV": 5.75, "stable_charges": [1, 0, -1], "transition_levels": [{"charges": "+1/0", "above_valence_band_eV": 4.35, "below_conduction_band_eV": 1.4}, {"charges": "0/-1", "above_valence_band_eV": 5.42, "below_conduction_band_eV": 0.33}], "formation_energy_with_fermi_level_at_valence_band_top_eV": {"+1": -2.25, "0": 2.1, "-1": 7.52}, "formation_energy_with_fermi_level_in_mid_gap_eV": 0.62, "growth_for_these_energies": {"favours_the_defect": "most", "chemical_potentials_from_elements_at_0_K_eV": {"F": -3.8, "O": -2.69}, "in_equilibrium_with": ["solid Sc₂WO₆ (structure by analogy)", "solid W₁₇O₄₇ from the Materials Project", "solid ScOF from the Materials Project"]}, "unpaired_electrons": {"+1": 0, "0": 1, "-1": 0}, "capture_of_a_carrier": {"charge_before": 0, "captures": "hole", "zero_phonon_line_eV": 4.35, "relaxation_energy_eV": 1.75, "mean_phonon_energy_meV": 60, "huang_rhys_factor": 29.0, "classical_barrier_to_nonradiative_capture_eV": 0.97, "emission_peak_if_radiative_eV": 2.6, "emission_width_at_300_K_eV": 0.84}}, "structure": {"cell": {"a": 13.365, "b": 9.621, "c": 9.718}, "sites": [["Sc", "8d", 0.119, 0.2493, 0.0342], ["W", "4c", 0, 0.9755, 0.25], ["W", "8d", 0.1444, 0.3959, 0.3809], ["O", "8d", 0.0275, 0.3216, 0.4247], ["O", "8d", 0.0604, 0.1301, 0.8742], ["O", "8d", 0.0904, 0.0828, 0.1689], ["O", "8d", 0.1397, 0.4219, 0.9081], ["O", "8d", 0.1692, 0.3634, 0.2044], ["O", "8d", 0.2392, 0.3212, 0.4853]], "relaxed_in": "r²SCAN", "starting_structure": "a measured one from the Crystallography Open Database"}, "ground_state": {"method": "r²SCAN", "program": "our DFT code", "energy_above_hull_meV_per_atom": 0, "magnetic_order": "none"}, "notes_on_the_results": {"notes": ["Charges from +1 to −1 were calculated, in a supercell of 68 atoms whose images lie 9.6 Å apart. There, at one mean-value k-point, away from Γ, VASP relaxed 13 defect structures with PBEsol, and then, with r²SCAN, the best at each charge that the defect held. A relaxation stops, often at its first step in the second functional, once it is predicted to gain under 4 meV more in the first or 8 meV in the second, and that gain is counted. One that runs out of steps may have up to 50 meV left. The size correction (after Kumagai and Oba) uses a static permittivity of 7.2 to 7.7 by axis. Of three sites it is on the one that is lowest at a charge of +1, by 0.01 and 0.10 eV in PBEsol. Its other charges were started only there, and on another site its levels may differ. Of the six sites that O has, only three were calculated.", "Aligned by the mean electrostatic potential, HSE06's valence-band top lies 0.69 eV below r²SCAN's, and its conduction-band bottom 0.50 eV above r²SCAN's, whose gap is 4.56 eV with the supercell's settings. These values leave out spin–orbit coupling, which hardly changes the ground state's gap. Unless it is said below, a deep level stays put while those edges move, so its depth changes by that edge's shift.", "The formation energies and levels are from single points in our DFT code with r²SCAN, at the same k-point, on the structures that VASP relaxed: the perfect cell's and the defect's at charges of +1, 0 and −1. The elements' energies are our DFT code's too, as the chemical potentials are. The structures, the spins, the orbitals that decide which states count and the relaxation that follows a capture are VASP's. So are r²SCAN's own gap and band edges above, and the energy by which the perfect crystal traps a carrier, which therefore compares only roughly with the energies here.", "At a charge of +1, it has 1 W at 1.89 Å and 1 Sc at 2.29 Å, where O had 1 W at 1.77 Å and 1 Sc at 2.10 Å. At a charge of 0, with one unpaired electron and 84% of the atoms' spin on one W, it has 1 W at 2.00 Å and 1 Sc at 2.16 Å, where O had 1 W at 1.77 Å and 1 Sc at 2.10 Å, and lies 0.5 Å off the site. At a charge of −1, it has 1 W at 2.06 Å and 1 Sc at 2.20 Å, where O had 1 W at 1.77 Å and 1 Sc at 2.10 Å, and lies 0.8 Å off the site.", "At a charge of 0 the defect can capture a hole from the valence-band top, which frees 4.35 eV. The atoms then move, by 5.2 amu^½ Å in mass-weighted distance, and give 1.75 eV to phonons, so the emission peaks at 2.60 eV. Of that relaxation, 0.34 eV is the correction for the cell's size, mostly for the ions' polarisation beyond it. The motion and its forces are only those within the cell. By the forces that set off that motion, the phonons' mean energy is 60 meV, and so the Huang–Rhys factor is 29. That makes the band 0.76 eV wide at half its height in the cold, and 0.84 eV at 300 K. The two states' parabolas cross 0.97 eV up, which is the classical barrier to capture without light. Any error in HSE06's gap passes into these energies. Stiff modes rule the phonons' mean energy, so the Huang–Rhys factor is a lower bound. The hole is taken from its band's edge, though by this method it first traps itself in this crystal, by 0.59 eV, which would lower the zero-phonon line by as much. In our tests in GaN, this method's emission peaks were 0.15 to 0.9 eV too low.", "F₂ and O₂ are taken as no richer than at 1000 K and 1 bar, and all else is at 0 K. With the Fermi level less than 2.25 eV above the valence-band top its energy is below zero, so it would form until it had pushed the Fermi level back.", "The level (0/−1) lies inside r²SCAN's own conduction band, and would leave the gap if it moved with that edge to HSE06's. By this method, the last electron at a charge of −1 is bound hardly more deeply, if at all, than one that traps itself in the perfect crystal, which gains 0.54 eV with its self-interaction avoided. So it may belong or pass to the host, and that charge may not be stable. Only the nearest neighbours are listed, so longer bonds may be left out. In such a compound of W, HSE06's gap may be too wide as well as too narrow, and the levels' depths err with it. The edges' error also passes into the formation energies of charged states, and of those with a shallow or localised carrier."]}, "run_times": {"this_property": ["Our DFT code, r²SCAN single point (68 atoms, 8 k-points): 11 s on 16 vCPUs (AMD EPYC).", "Our DFT code, r²SCAN single point, 4 runs (68 atoms, 1 k-point): from 19 s to 2.5 min (spin-polarised) on 4 vCPUs (Intel Xeon), summing to 3.8 min.", "Our DFT code, HSE06 single point with band energies (68 atoms, 4 k-points, bands at 3 k-points): 7.9 min on 32 vCPUs (Intel Xeon).", "Our DFT code, r²SCAN single point with band energies (68 atoms, 3×3×3 k-mesh, bands at 4 k-points): 22 s on 16 vCPUs (AMD EPYC).", "Our DFT code, r²SCAN DFPT Γ-point phonons, permittivity and Born charges with their ground state (68 atoms, 8 k-points, further k-points of its own for the field's response): 5.4 min on 16 vCPUs (AMD EPYC).", "pydefect, finite-size charge corrections, 14 runs: 1 to 3 s each on 4 vCPUs, summing to 29 s.", "Its runs, timed or not, include those on the perfect crystal, and any on an element, but not those behind its hull of competing phases."]}}